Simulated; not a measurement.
{"formula": "C4H10BaN8O6", "space_group": "P-1", "property": "refractive index and optical absorption", "method": {"name": "r²SCAN+rVV10 by independent particles, moved to HSE06's gap, without excitons, local fields, phonons or spin–orbit coupling", "program": "dft", "known_error": "In our tests on 54 crystals with direct gaps over 1.2 eV, it missed the refractive index measured below the gap by 3% on average, while Abbe numbers were about a quarter too high, and absorption near the edge was often only half the measured."}, "notes": ["Local fields would lower the index and the absorption most for light polarised perpendicular to its layers. In our tests on four layered semiconductors, that index less the one within the layers was 0.2 to 0.6 too high, so a large birefringence may be half the real one, and a small one many times too small or of the wrong sign.", "The onsets share the error of HSE06's gap. In our tests on 150 semiconductors to which it gave 1 to 4 eV, HSE06 missed the measured gap by 0.3 eV on average, and was up to about 1 eV too narrow in ionic ones.", "Coordinates of k are in the reciprocal axes of the conventional cell.", "The remaining notes are on the crystal's structure and ground state.", "The gap in r²SCAN+rVV10 is typically 20 to 30% too narrow, by our tests."], "caution": "The crystal's structure or ground state is in some doubt; see the notes after the results.", "values": {"refractive_index_at_long_wavelengths": 1.75, "electronic_permittivity": 3.06, "refractive_index_at_589_nm": 1.82, "refractive_index_at_589_nm_by_polarisation": {"at 33° from b": 1.53, "at 48° from c": 1.78, "at 44° from c": 2.12}, "birefringence_at_long_wavelengths": 0.466, "birefringence_at_589_nm": 0.589, "abbe_number": 9.8, "onset_of_direct_absorption_at_1_per_μm_eV": 3.14, "onset_above_band_gap_eV": 0.0, "onset_of_direct_absorption_at_10_per_μm_eV": 3.19, "direct_absorption_at_589_nm_per_μm": 0, "efficiency_of_an_ideal_solar_cell_0.5_μm_thick_by_direct_absorption_percent": 2.6}, "structure": {"cell": {"a": 7.588, "b": 7.676, "c": 12.245, "alpha": 62.3, "beta": 76.57, "gamma": 64.36}, "sites": [["Ba", "2i", 0.1937, 0.2068, 0.4752], ["C", "2i", 0.0321, 0.7005, 0.0495], ["C", "2i", 0.0771, 0.2302, 0.7824], ["C", "2i", 0.4105, 0.3711, 0.9101], ["C", "2i", 0.4599, 0.7032, 0.2532], ["O", "2i", 0.0001, 0.8954, 0.6536], ["O", "2i", 0.1878, 0.5448, 0.5143], ["O", "2i", 0.1831, 0.1363, 0.7167], ["O", "2i", 0.3426, 0.7923, 0.3196], ["O", "2i", 0.4459, 0.1826, 0.276], ["O", "2i", 0.4403, 0.8061, 0.5104], ["N", "2i", 0.0839, 0.5913, 0.2443], ["N", "2i", 0.1485, 0.5531, 0.1387], ["N", "2i", 0.1132, 0.1574, 0.908], ["N", "2i", 0.2776, 0.9464, 0.0725], ["N", "2i", 0.27, 0.9818, 0.9626], ["N", "2i", 0.2969, 0.5133, 0.8184], ["N", "2i", 0.3755, 0.4693, 0.7154], ["N", "2i", 0.435, 0.7709, 0.1287], ["H", "2i", 0.0451, 0.7127, 0.9568], ["H", "2i", 0.1085, 1.0199, 0.3087], ["H", "2i", 0.0849, 0.7796, 0.7209], ["H", "2i", 0.2513, 0.6289, 0.4425], ["H", "2i", 0.2494, 0.5113, 0.5879], ["H", "2i", 0.3739, 0.3016, 0.2041], ["H", "2i", 0.3885, 0.3616, 1.0026], ["H", "2i", 0.4131, 0.6898, 0.5837], ["H", "2i", 0.4246, 0.7922, 0.4377], ["H", "2i", 0.4315, 0.9045, 0.7511]], "relaxed_in": "r²SCAN+rVV10", "starting_structure": "a measured one from the Crystallography Open Database"}, "ground_state": {"method": "r²SCAN+rVV10", "program": "dft", "energy_above_hull_meV_per_atom": 249, "magnetic_order": "none"}, "notes_on_the_results": {"notes": ["Every transition is moved up by 0.93 eV, which makes the least direct gap 3.14 eV, as in HSE06. That is also its band gap.", "The transition across r²SCAN+rVV10's least direct gap, at the zone-boundary point k = (0.5, 0.5, 0.5), is forbidden or nearly so: its Kane energy 2|p|²/m is under 0.01 eV. The first transition at that point whose mean Kane energy is 1 eV or more lies 1.56 eV higher. But absorption is strong just above that gap, so the transition across the least direct gap doesn't describe the edge.", "Some polarisation reaches 1 per μm at 3.14 eV, and each has done so by 4.99 eV. But they don't all reach it at once until 5.63 eV.", "Up to 10 eV, the mean ε₂, smoothed, has 6 peaks, of which the lowest in energy and the most prominent are 3.3 at 3.3 eV, 1.6 at 3.7 eV, 2.2 at 4.8 eV and 2.1 at 7.3 eV.", "Sunlight (AM1.5G) offers 1.2 mA/cm² above the band gap of 3.14 eV, of which a film 500 nm thick on a mirror, with no reflection at its front, absorbs 1.0. With only the radiative loss of a perfect absorber with that gap, a film's efficiency would be 2.6%.", "The remaining notes are on the crystal's structure and ground state.", "The crystal's relaxation moved far from the starting structure."]}, "run_times": {"this_property": ["HSE06 single point with band energies (58 atoms, 18 k-points, bands at 6 k-points): 51 s on 32 vCPUs (AMD EPYC).", "r²SCAN+rVV10 single point with independent-particle optics, 2 runs (58 atoms, 32 k-points): 38 s (1 k-point for the optics, 85 empty bands) and 11 min (149 empty bands) on 16 vCPUs (AMD EPYC).", "Together these used 3.5 vCPU-hours."]}}